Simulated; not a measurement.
{"formula": "CsZnRhF6", "space_group": "Imma", "property": "refractive index and optical absorption", "method": {"name": "r²SCAN by independent particles, moved to HSE06's gap, without excitons, local fields, phonons or spin–orbit coupling", "program": "dft"}, "notes": ["If this gap lies between the filled and the empty d levels of Rh, excitations within that shell can absorb light far below it.", "The onsets share the error of HSE06's gap. In our tests on 13 compounds of Ru, Rh or Os without moments, to which it gave under 2.3 eV, HSE06's gap was always wider than the measured one, by 0.35 eV on average.", "The remaining notes are on the crystal's structure and ground state.", "In our tests on compounds of Rh, Ir, Pd, Pt or Au with oxygen or a halogen, the gap in r²SCAN was typically 30 to 50% narrower than HSE06's, which may itself be too wide."], "caution": "Some of these results are doubtful; see the notes after them.", "values": {"refractive_index_at_long_wavelengths": 1.62, "electronic_permittivity": 2.61, "refractive_index_at_589_nm": 1.64, "refractive_index_at_589_nm_by_polarisation": {"along a": 1.68, "along b": 1.63, "along c": 1.62}, "birefringence_at_long_wavelengths": 0.046, "birefringence_at_589_nm": 0.066, "abbe_number": 30, "onset_of_direct_absorption_at_1_per_μm_eV": 3.81, "onset_above_band_gap_eV": 0.24, "onset_of_direct_absorption_at_10_per_μm_eV": 4.16, "direct_absorption_at_589_nm_per_μm": 0, "efficiency_of_an_ideal_solar_cell_0.5_μm_thick_by_direct_absorption_percent": 0.3}, "structure": {"cell": {"a": 7.321, "b": 7.357, "c": 10.574}, "sites": [["Cs", "4e", 0, 0.25, 0.6383], ["Zn", "4a", 0, 0, 0], ["Rh", "4c", 0.25, 0.25, 0.25], ["F", "4e", 0, 0.25, 0.3244], ["F", "4e", 0, 0.25, 0.9349], ["F", "16j", 0.2013, 0.0526, 0.128]], "relaxed_in": "r²SCAN", "starting_structure": "a calculated one from the Alexandria database"}, "ground_state": {"method": "r²SCAN", "program": "dft", "energy_above_hull_meV_per_atom": 0, "magnetic_order": "none"}, "notes_on_the_results": {"notes": ["The shift to HSE06's gap, of 1.85 eV, is probably set by d or f levels. It would then be false for the other transitions, and this spectrum far from the real one.", "Every transition is moved up by 1.85 eV, which makes the least direct gap 3.57 eV, as in HSE06. That is also its band gap.", "The transition across r²SCAN's least direct gap, at Γ, is forbidden or nearly so: its Kane energy 2|p|²/m is under 0.01 eV. No transition at that point up to 3.0 eV higher has a mean Kane energy of 1 eV.", "Some polarisation reaches 1 per μm at 3.79 eV, and at 4.65 eV all of them do, a spread of 0.86 eV. By axis, it is first reached at 3.79 eV along a, 4.56 eV along b and 3.80 eV along c.", "Up to 11 eV, the mean ε₂, smoothed by 0.1 eV, has 5 peaks, of which the lowest in energy and the most prominent are 1.2 at 4.3 eV, 1.4 at 6.9 eV, 2.6 at 8.1 eV and 2.0 at 9.6 eV.", "The shift exceeds the gap that it corrects, so the strength of the absorption near the edge is uncertain.", "Spin–orbit coupling, which is left out, narrows the band gap by 0.07 eV, and may move the onsets by as much."], "on_the_method": {"known_error": "In our test on pyrite, in which so large a shift was set by d levels, this method put the edge of absorption over 1 eV too high."}}, "run_times": {"this_property": ["HSE06 single point with band energies (18 atoms, 45 k-points, bands at 6 k-points): 14 s on 16 vCPUs (AMD EPYC).", "r²SCAN single point with independent-particle optics (18 atoms, 72 k-points, 36-point k-mesh for the optics, 149 bands, k·p interpolation between the k-points): 32 s on 4 vCPUs (AMD EPYC).", "r²SCAN single point with independent-particle optics (18 atoms, 72 k-points, 1 k-point for the optics, 37 empty bands): 14 s on 4 vCPUs (AMD EPYC).", "Together these used 6.8 vCPU-minutes."]}}